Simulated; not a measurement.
{"formula": "CaAlSiN3", "space_group": "Cc", "property": "the gap and the moments in a hybrid functional", "method": {"name": "a hybrid functional, starting from the crystal as relaxed in r²SCAN", "program": "dft", "settings": {"hybrid": "PBE0"}, "run_in": "PBE0", "as_run": ["The DFT code calculated the crystal as relaxed in r²SCAN, with no atom moved, in PBE0, which has 25% exact exchange at every range, with the rest of exchange and correlation from PBE."], "in_general": "Bands and any moments are made self-consistent in the hybrid from the ground state's magnetic order, with atoms held and without spin–orbit coupling. The less a crystal screens, the more exact exchange it needs. In our tests against 125 nonmagnetic solids' measured gaps, HSE06 was mostly nearer where PBE0 gave under 5 eV, which averaged 0.5 too wide. PBE0 was nearer above. Beyond 6.5 eV both fell short. The DFT code gives the levels and the moments, and our own scripts find the band edges among them.", "caveats": ["Al and Si are usually mixed on one site. Here they are ordered, in Cc."]}, "notes": ["The DFT code calculated the crystal as relaxed in r²SCAN, with no atom moved, in PBE0, which has 25% exact exchange at every range, with the rest of exchange and correlation from PBE."], "structure": {"cell": {"a": 9.85, "b": 5.648, "c": 5.041, "beta": 90.12}, "sites": [["Ca", "4a", 0, 0.1874, 0], ["Al", "4a", 0.1765, 0.3407, 0.4675], ["Si", "4a", 0.3278, 0.1569, 0.9725], ["N", "4a", -0.0051, 0.2535, 0.5072], ["N", "4a", 0.2164, 0.3604, 0.1046], ["N", "4a", 0.2921, 0.1157, 0.6307]], "relaxed_in": "r²SCAN", "starting_structure": "a guess, made by putting its elements into the structure of NaSi2N3 from the Materials Project"}, "values": {"band_gap_by_PBE0_in_eV": 5.47}, "notes_on_the_results": {"notes": ["Band gap (PBE0): 5.47 eV, indirect, from a point near k = (0, 0, 0.17) to Γ. At their nearest, the two edges' k-points lie 0.21 Å⁻¹ apart. The least direct gap is 5.50 eV, at Γ. r²SCAN's own gap is 3.82 eV, and its least direct gap is 3.84 eV. Here k is in the reciprocal axes of the conventional cell."]}, "run_times": {"this_calculation": ["PBE0 single point with band energies (12 atoms, 36 k-points, bands at 3 k-points): 16 s on 16 vCPUs (AMD EPYC)."]}}